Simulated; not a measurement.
{"formula": "Ba3Ce2O5Cl2", "space_group": "I4/mmm", "property": "refractive index and optical absorption", "method": {"name": "r²SCAN+U by independent particles, moved to HSE06's gap, without excitons, local fields, phonons or spin–orbit coupling", "program": "dft", "known_error": "We have no test on magnets, and in our tests on 54 other crystals with direct gaps over 1.2 eV, it missed the refractive index measured below the gap by 3% on average."}, "notes": ["Spin–orbit coupling, which is left out, splits a partly filled f shell, and may change the gap and this spectrum markedly.", "The onsets share the error of HSE06's gap. We have no test on such magnets, and in our tests on 44 magnetic insulators of 3d metals HSE06 missed the measured gap by 0.7 eV on average.", "The remaining notes are on the crystal's structure and ground state.", "In our tests on UO₂, CeO₂ and CeF₃, the gap in r²SCAN+U was about 1 to 3 eV too narrow (against the measured gaps in Chen and Kaltsoyannis, J. Phys. Chem. C 126, 11426, 2022; Lukens et al., Chemical Science, 2023; and Itoh et al., Journal of Luminescence, 2009).", "r²SCAN+U can choose the wrong magnetic order, or give one to a crystal that really has none."], "caution": "Some of these results are doubtful; see the notes after them.", "structure": {"cell": {"a": 4.556, "c": 25.686}, "sites": [["Ba", "2a", 0, 0, 0], ["Ba", "4e", 0, 0, 0.165], ["Ce", "4e", 0, 0, 0.4115], ["O", "2b", 0, 0, 0.5], ["O", "8g", 0, 0.5, 0.1032], ["Cl", "4e", 0, 0, 0.2917]], "relaxed_in": "r²SCAN+U (U = 1 eV on Ce)", "starting_structure": "a calculated one from the Alexandria database"}, "values": {"refractive_index_at_long_wavelengths": 1.91, "electronic_permittivity": 3.64, "refractive_index_at_589_nm": 1.99, "refractive_index_at_589_nm_by_polarisation": {"across c": 2.01, "along c": 1.97}, "birefringence_at_long_wavelengths": 0.02, "birefringence_at_589_nm": 0.039, "abbe_number": null, "onset_of_direct_absorption_at_1_per_μm_eV": 2.43, "onset_above_band_gap_eV": 0.99, "onset_of_direct_absorption_at_10_per_μm_eV": 6.07, "direct_absorption_at_589_nm_per_μm": 0.12, "efficiency_of_an_ideal_solar_cell_0.5_μm_thick_by_direct_absorption_percent": 8.6}, "ground_state": {"method": "r²SCAN+U", "program": "dft", "energy_above_hull_meV_per_atom": 57, "magnetic_order": "antiferromagnetic", "kind_of_order_is_decided_in_this_method": false}, "notes_on_the_results": {"notes": ["Every transition is moved up by 1.25 eV, which makes the least direct gap 1.45 eV, as in HSE06. That is also its band gap, to within 0.02 eV.", "The transition across r²SCAN+U's least direct gap is forbidden or nearly so: its Kane energy 2|p|²/m is under 0.01 eV. No transition at that point up to 3.0 eV higher has a mean Kane energy of 1 eV.", "Direct absorption that is under 1 per μm, but can still matter in a thick piece, begins at the least direct gap of 1.45 eV.", "Some polarisation reaches 1 per μm at 2.42 eV, and at 2.58 eV all of them do, a spread of 0.15 eV. By axis, it is first reached at 2.42 eV across c and 2.58 eV along c.", "Up to 8 eV, the mean ε₂, smoothed by 0.1 eV, has peaks of 1.1 at 2.8 eV and 4.7 at 6.9 eV.", "Light of 589 nm lies above the direct gap, so the index there is the real part of a complex one, which we haven't tested and which can change fast with the wavelength. The mean index rises by 0.1290 from 656 to 486 nm, for an Abbe number of 7.7, which doesn't count, since the crystal absorbs at or near those wavelengths.", "Sunlight (AM1.5G) offers 31.3 mA/cm² above the band gap of 1.44 eV, of which a film 500 nm thick on a mirror, with no reflection at its front, absorbs 8.4. With only the radiative loss of a perfect absorber with that gap, a film's efficiency would be 8.6%. That is as uncertain as the absorption near the edge.", "The shift exceeds the gap that it corrects, so the strength of the absorption near the edge is uncertain. Where that absorption is strong, the index is uncertain too, even at long wavelengths. In a magnet one shift for all transitions is crude, and those within an ion's own shell, which colour many such crystals, are missing. r²SCAN+U misplaces the f levels of Ce, so the transitions from or to them are unreliable.", "The remaining notes are on the crystal's structure and ground state.", "The magnetic order is undecided, since the lowest states are too close to rank with confidence."]}, "run_times": {"this_property": ["HSE06 single point with band energies (24 atoms, 20 k-points, bands at 4 k-points, spin-polarised): 6.8 min on 32 vCPUs (Intel Xeon).", "r²SCAN+U single point with independent-particle optics, 2 runs (24 atoms, 64 k-points, spin-polarised): 78 s (1 k-point for the optics, 108 empty bands) and 52 min (178 empty bands, k·p interpolation between the k-points) on 16 vCPUs (Intel Xeon).", "Together these used 18 vCPU-hours."]}}